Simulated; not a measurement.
{"material": "amorphous SiO₂/largely crystalline HfO₂ with an oxide layer of 50% Ga and 50% Li", "family": "dipole layers between amorphous silica and largely crystalline hafnia", "design": {"dopant": "Li", "codopant": "Ga", "share": 50}, "added_cations_1e14_per_cm2": {"Ga": 3.63, "Li": 3.63}, "method": "Learned potentials made this structure. NEP89 quenched the two films, and PET-MAD relaxed them, and then, with every mass set to 25 u, melted the middle of the stack at 5000 K, held it at 3200 K for 4.5 ps, cooled it to 1400 K in 9 ps and then to 100 K, and relaxed it. r²SCAN at 500 eV (PAW, Γ point, dipole correction) then relaxed it for up to 12 steps, towards 0.12 eV/Å. Atoms tagged 0 stayed where the potentials put them, and those tagged 2 moved as one body. The undoped stacks' and crystalline oxides' values were calculated beforehand in the DFT code, with the same PAW files. A threshold shift is the vacuum step of a blank, which is the same stack with a layer of HfO₂, less this stack's.", "check_against_measurements": "This method missed its check: for six elements, differences between mean shifts were 0.32 V off, where 0.25 was allowed and predicting no change gives 0.44. That supports a large change's direction, and not its size. The other quantities are unchecked. No measured shift was compared for Ga. No measured shift was compared for Li.", "limits": "There is no silicon channel, gate metal or fixed charge, and the layer was put at the interface by hand. The potentials have no explicit long-range electrostatics. PET-MAD's energies favour large dipoles more than r²SCAN's do, so it probably exaggerates differences between layers. The slab's free faces can set its gap. The melt's height is fixed by an assumed volume for each oxide, which the added thickness mostly repeats.", "note": "This is one small glass. Its step scatters from glass to glass by 0.6 to 1.2 V, depending on the layer, so only the mean of many is a prediction. A state's shares are as the DFT code divides it among the atoms, and another division would give other shares.", "zero_of_the_shifts": "The blank only adds HfO₂ to HfO₂, which should shift nothing, yet its vacuum step lies 0.26 ± 0.05 V from that of the stack with no layer, for an unknown cause. So the zero of these shifts is unsure by about that much, and those from the blank were mostly more negative than the measured ones.", "threshold_shift_of_all_cells_V": {"mean": -0.603, "standard_error": 0.082, "cells": 127, "mean_from_the_stack_with_no_layer": -0.336}, "r2SCAN": {"vacuum_step_hafnia_less_silica_eV": -1.652, "slab_gap_eV": 3.186, "highest_filled_state_shares": {"Si": 0.02, "O": 0.94, "Hf": 0.01, "Ga": 0.01, "Li": 0.03}, "lowest_empty_state_shares": {"Si": 0.0, "O": 0.52, "Hf": 0.14, "Ga": 0.33, "Li": 0.01}, "threshold_shift_V": 0.256, "largest_force_left_eV_per_angstrom": 0.08, "dopants": {"Ga": {"effective_coordination_number": 3.98, "oxygen_bond_angstrom": 1.869, "share_of_its_oxygens_on_Si": 0.44, "share_of_its_oxygens_on_Hf": 0.69}, "Li": {"effective_coordination_number": 2.53, "oxygen_bond_angstrom": 1.955, "share_of_its_oxygens_on_Si": 0.62, "share_of_its_oxygens_on_Hf": 0.38}}, "Si_O_Si_bridges": 42, "oxygens_on_one_Si": 11, "O_O_bonds": 0}, "structure_from_the_learned_potentials": {"cell_angstrom": [10.5, 10.5, 28.0], "elements": "Si O O Si O O O O O O O O O O Si O O O O Si O Si O Si O O O Si O O Si O Si Si O O O O O Si O O Si Si Si Si Si O O O O O O Si Si O O O Si Si Si Si O O O O O O Si Si O O O O Hf O O Hf Hf O O Hf O O O O O Hf Hf O O Hf Hf O O Hf O O O O O Hf O O O Hf Hf Hf O O Hf O O O Hf O O O O O O O O Hf O Hf Hf Hf Hf O O O O O O O O Hf Hf Hf Hf O O O Ga O O Ga O Li Li Li O Ga Li Ga O O O O", "tags": "1001111100110100100000001010110110011001000101000001100100111100111110012212212222211111122211212111212122211212122211221122112121112212122211111111111111111111", "positions_angstrom": [[6.554, 4.932, 9.461], [6.033, 1.217, 6.302], [3.886, 8.082, 8.618], [0.14, 4.403, 14.342], [4.288, 4.9, 17.29], [4.978, 3.727, 13.15], [9.053, 0.913, 12.368], [7.918, 4.017, 9.317], [4.447, 2.524, 8.028], [1.002, 2.716, 5.265], [3.252, 1.645, 12.863], [7.362, 2.931, 12.232], [8.086, 0.843, 7.987], [1.522, 8.058, 9.796], [3.244, 1.565, 8.558], [6.092, 9.52, 7.834], [10.11, 4.444, 12.854], [9.304, 9.105, 8.036], [6.905, 5.936, 6.03], [1.547, 9.244, 5.869], [5.449, 5.414, 8.281], [9.769, 4.477, 8.497], [0.288, 3.91, 7.397], [2.596, 6.413, 5.992], [7.908, 9.736, 10.195], [10.462, 9.365, 5.589], [10.011, 0.572, 9.806], [6.982, 0.121, 7.004], [1.568, 3.607, 14.49], [5.67, 4.12, 10.588], [2.14, 1.703, 5.88], [6.838, 5.485, 12.533], [3.26, 6.6, 12.786], [4.805, 9.402, 8.805], [7.857, 9.764, 5.936], [10.432, 4.632, 9.902], [4.642, 6.854, 11.951], [8.753, 5.523, 7.807], [1.642, 5.239, 5.394], [2.536, 1.168, 11.49], [5.622, 3.816, 6.129], [9.032, 7.354, 5.973], [8.516, 5.862, 6.243], [7.58, 1.437, 12.81], [4.952, 2.414, 6.478], [10.261, 0.497, 11.41], [9.152, 8.893, 6.401], [4.192, 6.049, 5.972], [2.104, 0.169, 5.328], [2.278, 7.878, 5.287], [9.487, 4.816, 5.382], [2.965, 1.909, 10.112], [0.966, 1.508, 11.73], [5.515, 5.344, 6.645], [2.284, 7.912, 8.369], [5.317, 9.491, 10.328], [2.138, 6.531, 7.547], [2.01, 1.713, 7.516], [8.832, 10.311, 9.007], [1.665, 8.784, 11.244], [6.247, 6.748, 11.684], [6.132, 4.033, 12.148], [3.814, 0.082, 8.396], [1.738, 9.137, 7.472], [6.742, 6.436, 10.162], [4.907, 10.11, 15.167], [6.857, 8.212, 12.076], [7.42, 1.436, 14.413], [6.665, 9.567, 11.208], [0.465, 4.179, 5.807], [3.65, 2.209, 5.53], [6.549, 0.334, 12.209], [7.309, 10.038, 22.669], [2.061, 3.027, 22.686], [7.656, 8.463, 18.534], [2.062, 10.032, 22.674], [4.505, 6.524, 22.735], [5.049, 9.988, 17.26], [5.934, 3.028, 21.195], [9.749, 3.031, 22.732], [7.309, 3.035, 22.662], [0.689, 10.033, 21.202], [9.75, 6.535, 22.726], [3.537, 6.573, 19.061], [0.989, 6.564, 19.012], [9.529, 9.762, 15.403], [8.818, 1.522, 16.954], [10.268, 3.131, 17.518], [0.072, 6.439, 17.014], [2.061, 6.535, 22.685], [4.505, 3.022, 22.73], [0.691, 3.034, 21.211], [2.531, 4.729, 18.677], [1.014, 3.022, 19.14], [10.074, 4.782, 20.917], [10.082, 10.148, 17.164], [2.098, 8.28, 20.722], [0.989, 9.914, 18.972], [6.212, 10.031, 19.089], [2.683, 5.121, 12.517], [7.346, 8.282, 20.717], [2.367, 8.246, 18.654], [10.072, 8.284, 20.911], [9.658, 3.474, 15.426], [2.1, 4.785, 20.729], [8.604, 8.283, 22.299], [3.353, 1.275, 22.308], [2.305, 1.147, 18.581], [6.482, 6.52, 18.694], [7.347, 4.79, 20.713], [7.493, 1.335, 18.613], [4.504, 10.025, 22.733], [8.736, 3.001, 18.929], [9.75, 10.033, 22.725], [8.6, 1.282, 22.296], [7.344, 1.283, 20.711], [6.855, 3.746, 16.65], [9.36, 7.995, 17.618], [10.073, 1.286, 20.912], [4.818, 1.276, 20.911], [6.114, 1.258, 17.126], [1.456, 8.05, 16.776], [4.823, 4.779, 20.92], [3.353, 8.274, 22.308], [2.137, 9.789, 14.731], [7.46, 4.549, 18.52], [8.601, 4.782, 22.3], [3.468, 0.802, 14.802], [5.935, 10.028, 21.2], [6.137, 3.041, 19.067], [8.725, 10.205, 18.704], [3.466, 2.891, 18.59], [2.097, 1.287, 20.723], [4.821, 8.276, 20.917], [9.153, 5.118, 17.659], [7.311, 6.534, 22.679], [0.11, 5.886, 15.11], [0.692, 6.533, 21.208], [5.94, 6.529, 21.205], [3.356, 4.776, 22.313], [4.834, 2.913, 17.033], [3.542, 1.002, 16.882], [6.729, 8.854, 16.867], [3.535, 9.932, 18.766], [4.843, 6.569, 17.738], [2.119, 7.673, 12.289], [4.035, 8.078, 16.97], [8.002, 2.634, 15.629], [1.224, 4.654, 17.198], [0.942, 4.765, 11.527], [9.051, 4.224, 11.33], [0.28, 9.482, 14.103], [3.439, 6.908, 14.376], [3.215, 3.692, 13.665], [7.588, 9.865, 15.251], [2.805, 8.213, 15.425], [0.253, 9.46, 11.799], [0.846, 1.335, 17.172], [4.003, 2.792, 15.24], [2.681, 10.058, 11.228]]}, "structure_after_r2SCAN": {"cell_angstrom": [10.5, 10.5, 28.0], "elements": "Si O O Si O O O O O O O O O O Si O O O O Si O Si O Si O O O Si O O Si O Si Si O O O O O Si O O Si Si Si Si Si O O O O O O Si Si O O O Si Si Si Si O O O O O O Si Si O O O O Hf O O Hf Hf O O Hf O O O O O Hf Hf O O Hf Hf O O Hf O O O O O Hf O O O Hf Hf Hf O O Hf O O O Hf O O O O O O O O Hf O Hf Hf Hf Hf O O O O O O O O Hf Hf Hf Hf O O O Ga O O Ga O Li Li Li O Ga Li Ga O O O O", "tags": "1001111100110100100000001010110110011001000101000001100100111100111110012212212222211111122211212111212122211212122211221122112121112212122211111111111111111111", "positions_angstrom": [[6.615, 4.901, 9.413], [6.033, 1.217, 6.302], [3.886, 8.082, 8.618], [0.359, 4.074, 14.226], [4.57, 4.489, 17.148], [5.15, 3.681, 13.148], [9.08, 0.763, 12.305], [7.974, 3.963, 9.248], [4.447, 2.524, 8.028], [1.002, 2.716, 5.265], [3.435, 1.448, 12.769], [7.492, 2.869, 12.175], [8.086, 0.843, 7.987], [1.491, 7.972, 9.773], [3.244, 1.565, 8.558], [6.092, 9.52, 7.834], [10.28, 4.147, 12.761], [9.304, 9.105, 8.036], [6.905, 5.936, 6.03], [1.547, 9.244, 5.869], [5.449, 5.414, 8.281], [9.769, 4.477, 8.497], [0.288, 3.91, 7.397], [2.596, 6.413, 5.992], [7.918, 9.692, 10.167], [10.462, 9.365, 5.589], [10.072, 0.476, 9.811], [6.982, 0.121, 7.004], [1.788, 3.296, 14.367], [5.772, 4.08, 10.567], [2.14, 1.703, 5.88], [6.962, 5.449, 12.483], [3.351, 6.364, 12.659], [4.805, 9.402, 8.805], [7.857, 9.764, 5.936], [10.462, 4.606, 9.89], [4.717, 6.715, 11.832], [8.753, 5.523, 7.807], [1.642, 5.239, 5.394], [2.599, 1.016, 11.457], [5.622, 3.816, 6.129], [9.032, 7.354, 5.973], [8.516, 5.862, 6.243], [7.63, 1.35, 12.725], [4.952, 2.414, 6.478], [10.328, 0.351, 11.411], [9.152, 8.893, 6.401], [4.192, 6.049, 5.972], [2.104, 0.169, 5.328], [2.278, 7.878, 5.287], [9.487, 4.816, 5.382], [2.946, 1.853, 10.115], [1.044, 1.325, 11.789], [5.515, 5.344, 6.645], [2.284, 7.912, 8.369], [5.314, 9.441, 10.324], [2.138, 6.531, 7.547], [2.01, 1.713, 7.516], [8.842, 10.304, 9.001], [1.714, 8.632, 11.229], [6.332, 6.69, 11.624], [6.275, 3.988, 12.113], [3.814, 0.082, 8.396], [1.738, 9.137, 7.472], [6.854, 6.394, 10.112], [5.134, 9.706, 15.005], [6.876, 8.174, 12.048], [7.477, 1.258, 14.314], [6.674, 9.522, 11.168], [0.465, 4.179, 5.807], [3.65, 2.209, 5.53], [6.534, 0.328, 12.109], [7.61, 9.58, 22.511], [2.362, 2.569, 22.529], [7.885, 8.024, 18.376], [2.362, 9.574, 22.517], [4.806, 6.066, 22.578], [5.291, 9.571, 17.106], [6.235, 2.569, 21.037], [10.05, 2.573, 22.575], [7.61, 2.576, 22.505], [0.99, 9.574, 21.045], [10.051, 6.076, 22.569], [3.826, 6.157, 18.912], [1.288, 6.129, 18.85], [9.701, 9.328, 15.256], [9.068, 1.132, 16.776], [10.544, 2.686, 17.369], [0.322, 6.018, 16.908], [2.362, 6.076, 22.527], [4.806, 2.564, 22.573], [0.992, 2.575, 21.054], [2.825, 4.307, 18.514], [1.304, 2.566, 18.978], [10.375, 4.324, 20.759], [10.378, 9.632, 16.988], [2.398, 7.822, 20.565], [1.27, 9.479, 18.858], [6.489, 9.587, 18.923], [2.811, 4.878, 12.368], [7.647, 7.823, 20.56], [2.644, 7.834, 18.51], [10.373, 7.825, 20.753], [9.921, 3.111, 15.304], [2.401, 4.326, 20.572], [8.905, 7.824, 22.142], [3.654, 0.816, 22.15], [2.561, 0.726, 18.423], [6.73, 6.083, 18.581], [7.648, 4.332, 20.556], [7.78, 0.904, 18.442], [4.805, 9.566, 22.575], [9.019, 2.565, 18.78], [10.051, 9.574, 22.568], [8.901, 0.824, 22.139], [7.645, 0.825, 20.553], [7.112, 3.377, 16.542], [9.586, 7.539, 17.484], [10.374, 0.827, 20.755], [5.118, 0.817, 20.754], [6.367, 0.825, 16.982], [1.608, 7.789, 16.659], [5.124, 4.32, 20.762], [3.654, 7.816, 22.151], [2.318, 9.493, 14.59], [7.738, 4.126, 18.387], [8.902, 4.324, 22.142], [3.723, 0.445, 14.657], [6.236, 9.57, 21.043], [6.428, 2.596, 18.921], [8.99, 9.758, 18.483], [3.746, 2.461, 18.426], [2.398, 0.829, 20.565], [5.122, 7.818, 20.76], [9.435, 4.7, 17.553], [7.612, 6.075, 22.521], [0.344, 5.542, 15.002], [0.992, 6.075, 21.05], [6.241, 6.07, 21.048], [3.657, 4.317, 22.155], [5.113, 2.505, 16.882], [3.774, 0.568, 16.723], [6.9, 8.328, 16.72], [3.815, 9.511, 18.627], [5.111, 6.171, 17.566], [2.204, 7.478, 12.218], [4.211, 7.663, 16.825], [8.268, 2.298, 15.522], [1.502, 4.231, 17.056], [1.071, 4.584, 11.429], [9.172, 4.106, 11.286], [0.45, 9.157, 13.935], [3.554, 6.602, 14.253], [3.405, 3.423, 13.558], [7.776, 9.337, 15.094], [2.965, 7.915, 15.298], [0.311, 9.307, 11.814], [1.092, 0.875, 17.026], [4.249, 2.406, 15.114], [2.725, 9.91, 11.168]]}, "run_times": ["melt and quench of 2 cells with the learned potential PET-MAD, 64 runs (160 atoms): 3,092 to 6,317 s each on 4 vCPUs (AMD EPYC, Intel Xeon).", "r²SCAN relaxation, 128 runs (160 atoms): 94 to 675 s each on 16 vCPUs (AMD EPYC, Intel Xeon).", "HSE06 single point, 4 runs (160 atoms): 408 to 799 s each on 16 vCPUs (AMD EPYC, Intel Xeon)."]}